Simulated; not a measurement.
{"formula": "V2PdC", "space_group": "R-3m", "property": "optical response and colour of a metal", "method": {"name": "r²SCAN", "program": "dft", "known_error": "In our tests on 21 metals, its reflectance near 633 nm missed the measured one by 4 percentage points in the median, but by 19 to 28 in copper, TiN and AuAl₂, and in an earlier test by 38 in VN."}, "notes": ["The spectrum is that of independent particles, without local fields or spin–orbit coupling. The free electrons' damping isn't calculated, but taken as 0.1 eV. The transitions between bands are smeared by 0.1 eV, and their lifetimes, which would smooth peaks and dips, are left out.", "A reflectance is a flat surface's at normal incidence, and the colour is that of its mirror reflection in daylight. They and ε are means over polarisations. The film is free-standing and has that mean ε, and the sunlight is AM1.5G. The sphere is far smaller than the wavelength, and a value for a range is a mean over photon energy. The dip is the lowest clear local minimum from 390 to 750 nm, and its place is only rough.", "The lowest plasmon is taken as the first energy at which ε₁ rises through zero with an ε₂ under 2, or under 5 if that zero is sharp. The strongest peak of energy loss can lie far higher. Over 8 eV ε₁ often grazes zero, so the plasmon can be many eV wide, and another zero could have counted. Its energy hasn't been tested against measurement."], "values": {"unscreened_plasma_energy_of_free_electrons_eV": 5.22, "least_unscreened_plasma_energy_over_polarisations_eV": 3.38, "polarisation_of_plasmon_and_onset": "across c", "lowest_plasmon_eV": 11.67, "interband_onset_eV": null, "reflectance_percent": {"450 nm": 57, "550 nm": 55, "633 nm": 62, "650 nm": 62}, "permittivity_at_633_nm": {"ε1": -6.7, "ε2": 24}, "dip_in_reflectance": {"wavelength_nm": 500, "reflectance_percent": 48}, "interband_ε2": {"0.5 eV": 47, "0.75 eV": 41, "1 eV": 57, "1.25 eV": 39, "1.5 eV": 27, "2 eV": 23, "3 eV": 18, "5 eV": 11}, "plasmonic_quality_−ε1/ε2_at_633_nm": 0.27, "colour_CIELAB": {"L*": 79, "a*": 8, "b*": 1, "C*": 8}, "sunlight_absorbed_by_an_opaque_piece_percent": 37, "daylight_through_a_10_nm_film_percent": 24, "width_of_hyperbolic_range_eV": 0.0, "absorption_of_a_small_sphere_in_water_um2_per_um3": {"400 to 700 nm": 13, "700 to 1350 nm": 4.1}, "mean_interband_ε2_from_800_to_2500_nm": 42}, "structure": {"cell": {"a": 2.878, "c": 19.679}, "sites": [["V", "6c", 0, 0, 0.2226], ["Pd", "3a", 0, 0, 0], ["C", "3b", 0, 0, 0.5]], "relaxed_in": "r²SCAN", "starting_structure": "a calculated one from the Alexandria database"}, "ground_state": {"method": "r²SCAN", "program": "dft", "energy_above_hull_meV_per_atom": 28, "magnetic_order": "none"}, "notes_on_the_results": {"notes": ["The free electrons' plasma energy is 5.22 eV (5.9 across c and 3.4 along c). The plasmon is given for light polarised across c, where the crystal conducts best. That polarisation's ε₁ first rises through zero at 2.45 eV, but with an ε₂ of 16 that is too damped to count as a plasmon. The lowest zero that is sharp, or has little loss, is the plasmon at 11.67 eV.", "Up to 8 eV, the mean ε₂ of the transitions between bands has local peaks of 57 at 1.0 eV, 22 at 2.7 eV and 13 at 5.3 eV. For light polarised across c, the ε₂ of the transitions between bands is already over 1 at 0.3 eV, the lowest energy that is looked at, so no onset is given. A clear window, in which it stays under 1 just above the plasmon, is looked for only where the plasmon lies under 5 eV.", "Between 0.5 and 5 eV, a small sphere of it in water absorbs with its most prominent peak at 3.56 eV, where its cross-section for each volume is 38 μm² per μm³ and ε is −2.6 + 8.5i for the polarisation that absorbs most. By 5 eV that cross-section has risen further, to 49. The sphere's plasmon needs ε₁ near −3.5 and a small ε₂.", "From 2.65 eV to 5.18 eV, ε₁ is negative for one polarisation and positive for another, and that is the widest of several such stretches. But to count as hyperbolic it has to be larger in size than ε₂ in both, and no such range is 0.05 eV wide. Within that stretch it comes nearest at 4.45 eV, where ε is −2.3 + 11i across c and 2.9 + 15i along c."]}, "run_times": {"this_property": ["r²SCAN single point with independent-particle optics (4 atoms, 1,350 k-points, 31 empty bands, k·p interpolation between the k-points): 5.5 min on 4 vCPUs (AMD EPYC)."]}}